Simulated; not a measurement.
{"title": "On fluorinated β-Ga₂O₃(010), with 11.6 F per nm², HCl hands one Cl to one Ga atom, and leaves with one of the surface's halogen atoms", "sort": "barrier of a ligand exchange", "process": "A model of a step in thermal atomic layer etching. Materials and reagents are varied systematically, so this pair needn't be a known or workable etch.", "equation": "F* + HCl → Cl* + HF", "notation": "A star marks what is bound to the surface. Each gas is the one written molecule, though some would condense or form dimers, as those of Al and Ga do strongly.", "surface": "fluorinated β-Ga₂O₃(010), with 11.6 F per nm². The reacting atom is one of the top Ga atoms, chosen for its bonds to F. It starts with 3 F and 2 O as neighbours, of which no F is terminal. Only paths that hand the ligand to that atom were searched.", "series": [{"series": "On fluorides and fluorinated surfaces, HCl hands one Cl to a metal atom, and leaves with one of the surface's halogen atoms", "what_changes": "the surface", "here": "fluorinated β-Ga₂O₃(010), with 11.6 F per nm²"}, {"series": "On fluorinated β-Ga₂O₃(010), with 11.6 F per nm², a reagent hands one Cl to one Ga atom, and leaves with one of the surface's halogen atoms", "what_changes": "the reagent", "here": "HCl"}, {"series": "On fluorinated β-Ga₂O₃(010), with 11.6 F per nm², HL hands one L to one Ga atom, and leaves with one of the surface's halogen atoms", "what_changes": "the ligand L", "here": "Cl"}], "method": {"slab": "The slab was cut from the bulk crystal, with 6 planes, of which the lowest 2 are held. Some of the top layer's O were each exchanged for two F, at places that were sought with the learned potential PET-MAD and ranked in r²SCAN+rVV10. Its back has the same ending, which is held too. For this record DFT relaxed all but the 48 held atoms of the slab's 136 (Ga₄₈O₅₆F₃₂), in a periodic cell of 11.59 by 12.21 Å at 104° (1.37 nm²) that is 25 Å high.", "dft": "Plane-wave PAW DFT, with a cutoff of 570 eV (around which the plane waves fade out), the Γ point alone, Gaussian smearing of 0.02 eV and a dipole correction. Each gas is one molecule in a box, at the same cutoff. Structures were converged on r²SCAN+rVV10's own forces, to 0.03 eV/Å unless a doubt says otherwise, by our optimiser, in which a learned potential only chooses the next point. Each energy is then a single point with a search for lower electronic states, magnetic ones included. The values in HSE06-D3(BJ), rev-vdW-DF2, RPBE and ωB97M-V are such single points on r²SCAN+rVV10's structures, and not those methods' own minima or saddles. RPBE has no dispersion term, so can put a state that dispersion binds, as it does a large adsorbed molecule, far too high.", "search": "Paths were searched with the potential PET-MAD (PET-MAD-S 1.6, learned from r²SCAN without spin), with D3(BJ) added. From 16 choices of reacting atoms it relaxed 199 poses with the bonds half made, tried to climb from 26 of them to saddles, and drove the bonds from 20 other starts, and found 16 paths, repeats included. The choices were of these sorts: H goes to a terminal F that isn't bonded to that Ga atom; H goes to a bridging F of the same Ga atom; H goes to a bridging F that isn't bonded to that Ga atom. 3 of the lowest paths were then tried in DFT. The record gives one that runs downhill from the gas if there is one, and otherwise the lowest, preferring those without side reactions. Each saddle has a negative curvature in DFT, and was followed down on both sides. A lower path, or another reaction altogether, may exist. Any barrier between the gas and the path's start wasn't searched for in DFT. Where a path's products lie above its saddle, it was ranked mostly by their energy in the potential.", "zero_point_terms": "They are harmonic, from the vibrations of 13 atoms at and around the reacting bonds, with all the others held.", "warnings": "The optimiser's points go through the program's interface for dynamics, which can warn of a trajectory's energy whenever the search jumps to an unrelated structure. A real change of electronic state at a given structure shows against its single point, and is then listed as a doubt."}, "known_errors": ["This sort missed our check against the temperatures at which chlorosilanes begin to exchange Cl for F on fluoride powders, which tests only an order. Over 14 cases, the path's highest point over the free reagent in r²SCAN+rVV10 put 16 of 22 like pairs (73%) in the measured order, where the mark was 75% and chance gives 50%. No other reagent or sort of surface was tested. Si(CH₃)₄, which doesn't react, lay above SiCl₄ on 5 of the 5 fluorides that have both values, where the mark was 5 of 6. No single step's measured barrier was found.", "A search with twice the effort and another seed led DFT to a highest saddle or a product over 0.1 eV lower in 8 of 28 repeated cases (by up to 1.19 eV), and to another sort of outcome in 3. On bare oxides alone, it found a lower one in 4 of 7. A finer k-mesh changed 14 cases' energies by 0.003 eV on average (0.4% of their mean size), and by at most 0.01.", "Molecules and crystals passed our check of the changes between like cases, against measured or tabulated enthalpies, which include the vibrations that these energies lack. r²SCAN+rVV10's mean errors, with their shares of the enthalpies' mean size, were 0.17 eV (5%) for 19 sublimations of halides, 0.10 eV (9%) for 13 gaseous dimers and adducts, 0.31 eV (33%) for 9 gas reactions that each exchange two to four F for Cl (half of it from InF₃ alone) and 0.33 eV (35%) for 4 reactions that form gaseous acetylacetonates. In the first two groups its values mostly lie above the enthalpies. On r²SCAN+rVV10's structures the four shares were 4, 8, 50 and 52% in HSE06-D3(BJ); 11, 10, 39 and 46% in rev-vdW-DF2; 43, 42, 41 and 53% in RPBE; 4, 5, 35 and 24% in ωB97M-V.", "Energies are electronic ones, extrapolated to no smearing, with no zero-point, thermal or entropy terms and no spin–orbit coupling. They hold for this slab and coverage, and the slab's size wasn't varied for this case.", "No deeper bound state was searched for in this case."], "doubts": ["Some of these results are doubtful; see the notes after them."], "reacting_bonds": {"site_and_mechanism": "H goes to a bridging F of the same Ga atom", "bonds_to_form": ["Cl138–Ga125", "H137–F129"], "bonds_to_break": ["H137–Cl138"], "bonds_free_to_break_or_stay": ["F129–Ga125", "F129–Ga126"]}, "outcome": "One saddle was found on the path. The step's largest rise is from the path's end to the products apart.", "values": [{"quantity": "barrier, for a later part of the step"}, {"quantity": "saddle's energy from the gas, for a later part of the step"}, {"quantity": "reverse barrier, for a part of the step"}, {"quantity": "largest rise", "definition": "Each method's own largest rise from one state to a later one, between the reactants and the products, among the states that it calculated. In r²SCAN+rVV10 it's from the path's end to the products apart.", "eV": {"r²SCAN+rVV10": 1.16, "HSE06-D3(BJ)": 0.98, "rev-vdW-DF2": 0.92, "RPBE": 0.49, "ωB97M-V": 1.02}, "agreement": "The slab's 4 methods with dispersion span 0.24 eV, or 21% of r²SCAN+rVV10's value.", "zero_point_term_to_add_eV": {"r²SCAN+rVV10": -0.07}}, {"quantity": "adsorption energy", "definition": "The energy of the adsorbed complex less that of the reactants apart. It's negative where the gas binds, before it reacts. Only places near the reacting sites were searched.", "eV": {"r²SCAN+rVV10": -0.73, "HSE06-D3(BJ)": -0.62, "rev-vdW-DF2": -0.59, "RPBE": -0.01, "ωB97M-V": -0.66}, "agreement": "The slab's 4 methods with dispersion agree on the sign, and span 0.14 eV, or 19% of r²SCAN+rVV10's value.", "zero_point_term_to_add_eV": {"r²SCAN+rVV10": 0.07}}, {"quantity": "reaction energy", "definition": "The energy of the products apart less that of the reactants apart. It's negative where the step releases energy. The surface after was relaxed from this path's end, and may not be in its lowest form.", "eV": {"r²SCAN+rVV10": -0.38, "HSE06-D3(BJ)": -0.53, "rev-vdW-DF2": -0.38, "RPBE": -0.22, "ωB97M-V": -0.39}, "agreement": "The slab's 4 methods with dispersion agree on the sign, and span 0.15 eV, or 39% of r²SCAN+rVV10's value. RPBE, without dispersion, has the same sign as r²SCAN+rVV10.", "zero_point_term_to_add_eV": {"r²SCAN+rVV10": 0.05}}, {"quantity": "reaction energy before anything leaves", "definition": "The energy of the path's end less that of the reactants apart.", "eV": {"r²SCAN+rVV10": -1.54, "HSE06-D3(BJ)": -1.51, "rev-vdW-DF2": -1.31, "RPBE": -0.71, "ωB97M-V": -1.41}, "agreement": "The slab's 4 methods with dispersion agree on the sign, and span 0.23 eV, or 15% of r²SCAN+rVV10's value. RPBE, without dispersion, has the same sign as r²SCAN+rVV10.", "zero_point_term_to_add_eV": {"r²SCAN+rVV10": 0.13}}, {"quantity": "desorption energy of what leaves", "definition": "The energy of the products apart less that of the path's end. It includes the surface's relaxation afterwards, and no barrier to it was searched for.", "eV": {"r²SCAN+rVV10": 1.16, "HSE06-D3(BJ)": 0.98, "rev-vdW-DF2": 0.92, "RPBE": 0.49, "ωB97M-V": 1.02}, "agreement": "The slab's 4 methods with dispersion agree on the sign, and span 0.24 eV, or 21% of r²SCAN+rVV10's value. RPBE, without dispersion, has the same sign as r²SCAN+rVV10.", "zero_point_term_to_add_eV": {"r²SCAN+rVV10": -0.07}}], "notes": ["The bond H137–F129 is already made at the path's start, so the reagent is chemically bound there, and any barrier to that bond's forming is unknown.", "No rate is given, since the barrier or the vibrations that were calculated don't support one."], "states": {"about": "All of these are r²SCAN+rVV10's, unless a key names another method. An atom's number is its place in the cell, and a bonded neighbour is any atom within about 1.3 times the sum of the covalent radii, which at a saddle can be a mere contact. Energies count from the surface before the step, with any arriving gas far away. An imaginary wavenumber is from DFT's curvature along a direction that the optimiser's model gave, so its size is a lower limit. Stiff vibrations are the harmonic ones above 1300 cm⁻¹, of the atoms around the reacting bonds alone. A slab's gap and edges are those of the whole thin slab at its k-points, surface states and underside included, so they aren't the material's own. Where a molecule has no bound empty level, its LUMO is a state of its box. The dipole is the whole cell's, and is positive where its positive end is on top.", "in_order": [{"state": "the surface before the step", "is": "a minimum", "lengths_Å": {"F129–Ga125": 1.98, "F129–Ga126": 1.97}, "bonded_neighbours_Å": {"Ga125": "O102 1.85, O116 1.87, F109 1.93, F131 1.94, F129 1.98", "Ga126": "O101 1.85, O115 1.87, F110 1.93, F132 1.94, F129 1.97", "F129": "Ga126 1.97, Ga125 1.98"}, "bader_charges_e": {"Ga125": 2.11, "Ga126": 2.11, "F129": -0.74}, "gap_eV": {"r²SCAN+rVV10": 3.34, "HSE06-D3(BJ)": 4.58}, "band_edges_from_the_vacuum_eV": {"r²SCAN+rVV10": {"highest_filled": -8.92, "lowest_empty": -5.59}, "HSE06-D3(BJ)": {"highest_filled": -9.83, "lowest_empty": -5.24}}, "dipole_e_Å": 0.0}, {"state": "the arriving gas", "is": "a molecule of HCl", "lengths_Å": {"H137–Cl138": 1.28}, "stiff_vibrations_per_cm": [2969], "bonded_neighbours_Å": {"H137": "Cl138 1.28", "Cl138": "H137 1.28"}, "bader_charges_e": {"H137": 0.29, "Cl138": -0.29}, "homo_lumo_gap_eV": {"r²SCAN+rVV10": 7.77, "HSE06-D3(BJ)": 8.29}}, {"state": "the adsorbed complex", "is": "a minimum off the path, the lowest that was found with the gas whole, which may lie at another site", "energy_eV": -0.73, "lengths_Å": {"H137–Cl138": 1.32, "Cl138–Ga118": 2.64, "H137–F135": 1.7}, "stiff_vibrations_per_cm": [2456], "bonded_neighbours_Å": {"Ga118": "F134 1.76, F122 1.99, O116 1.88, O90 1.92, O106 2.08, Cl138 2.64", "F135": "Ga119 1.79", "H137": "Cl138 1.32", "Cl138": "H137 1.32, Ga118 2.64"}, "bader_charges_e": {"Ga118": 2.06, "F135": -0.74, "H137": 0.42, "Cl138": -0.36, "sum over the atoms from the gas": 0.06}, "gap_eV": {"r²SCAN+rVV10": 3.31, "HSE06-D3(BJ)": 4.54}, "dipole_e_Å": 0.18, "other_bonds_since_the_reactants": "Ga118–Cl138 formed"}, {"state": "the path's start", "is": "a minimum", "energy_eV": -0.84, "lengths_Å": {"Cl138–Ga125": 2.21, "H137–F129": 1.03, "H137–Cl138": 1.71, "F129–Ga125": 3.88, "F129–Ga126": 1.93}, "stiff_vibrations_per_cm": [2256], "bonded_neighbours_Å": {"Ga125": "O116 1.82, O102 1.89, F131 2.01, F109 2.03, Cl138 2.21", "Ga126": "O115 1.81, O101 1.87, F129 1.93, F132 1.94, F110 1.95", "F129": "H137 1.03, Ga126 1.93", "H137": "F129 1.03", "Cl138": "Ga125 2.21"}, "bader_charges_e": {"Ga125": 1.98, "Ga126": 2.09, "F129": -0.71, "H137": 0.68, "Cl138": -0.52, "sum over the atoms from the gas": 0.16}, "gap_eV": {"r²SCAN+rVV10": 3.4, "HSE06-D3(BJ)": 4.65}, "dipole_e_Å": 0.03}, {"state": "the saddle", "is": "a saddle", "energy_eV": -0.74, "lengths_Å": {"Cl138–Ga125": 2.21, "H137–F129": 0.94, "H137–Cl138": 2.18, "F129–Ga125": 4.59, "F129–Ga126": 2.07}, "angles_deg": {"H137–Cl138–Ga125": 132, "F129–Ga125–Cl138": 27, "Cl138–H137–F129": 122, "Ga125–F129–H137": 47, "Ga126–F129–H137": 106}, "imaginary_wavenumber_per_cm": 49, "stiff_vibrations_per_cm": [3658], "bonded_neighbours_Å": {"Ga125": "O116 1.83, O102 1.87, F131 2.01, F109 2.03, Cl138 2.21", "Ga126": "O115 1.83, O101 1.88, F132 1.91, F110 1.93, F129 2.07", "F129": "H137 0.94, Ga126 2.07", "H137": "F129 0.94", "Cl138": "Ga125 2.21"}, "bader_charges_e": {"Ga125": 1.99, "Ga126": 2.08, "F129": -0.72, "H137": 0.75, "Cl138": -0.57}, "gap_eV": {"r²SCAN+rVV10": 3.4, "HSE06-D3(BJ)": 4.64}, "dipole_e_Å": 0.16}, {"state": "the path's end", "is": "a minimum", "energy_eV": -1.54, "lengths_Å": {"Cl138–Ga125": 2.23, "H137–F129": 1.03, "H137–Cl138": 3.75, "F129–Ga125": 4.72, "F129–Ga126": 1.99}, "stiff_vibrations_per_cm": [2181], "bonded_neighbours_Å": {"Ga125": "O116 1.84, O102 1.87, F131 2.00, F109 2.01, Cl138 2.23", "Ga126": "O115 1.89, O101 1.91, F132 1.95, F110 1.97, F129 1.99, Cl138 2.50", "F129": "H137 1.03, Ga126 1.99", "H137": "F129 1.03", "Cl138": "Ga125 2.23, Ga126 2.50"}, "bader_charges_e": {"Ga125": 1.99, "Ga126": 2.08, "F129": -0.75, "H137": 0.75, "Cl138": -0.53}, "gap_eV": {"r²SCAN+rVV10": 3.39, "HSE06-D3(BJ)": 4.63}, "dipole_e_Å": 0.09, "other_bonds_since_the_reactants": "Ga126–Cl138 formed"}, {"state": "the surface after the step", "is": "a minimum", "lengths_Å": {"Cl138–Ga125": 2.35}, "bonded_neighbours_Å": {"Ga125": "O116 1.85, O102 1.86, F109 1.96, F131 1.97, Cl138 2.35", "Ga126": "O115 1.85, O101 1.86, F110 1.96, F132 1.97, Cl138 2.36", "Cl138": "Ga125 2.35, Ga126 2.36"}, "bader_charges_e": {"Ga125": 2.01, "Ga126": 2.01, "Cl138": -0.52}, "gap_eV": {"r²SCAN+rVV10": 3.37, "HSE06-D3(BJ)": 4.62}, "band_edges_from_the_vacuum_eV": {"r²SCAN+rVV10": {"highest_filled": -8.89, "lowest_empty": -5.52}, "HSE06-D3(BJ)": {"highest_filled": -9.79, "lowest_empty": -5.17}}, "dipole_e_Å": 0.02, "other_bonds_since_the_reactants": "Ga126–Cl138 formed"}, {"state": "the leaving gas", "is": "a molecule of HF", "lengths_Å": {"H137–F129": 0.92}, "stiff_vibrations_per_cm": [4093], "bonded_neighbours_Å": {"F129": "H137 0.92", "H137": "F129 0.92"}, "bader_charges_e": {"F129": -0.72, "H137": 0.72}, "homo_lumo_gap_eV": {"r²SCAN+rVV10": 9.74, "HSE06-D3(BJ)": 10.74}}]}, "structures": {"about": "Positions in Å of the reacting groups and the atoms that hold them, with the vacuum along +z. The minima and saddles are r²SCAN+rVV10's. The slab is periodic in its plane, so two bonded atoms may be printed a cell apart.", "the path's start": "O101 7.30 -0.05 13.73; O102 4.28 0.07 13.76; F109 5.71 2.07 14.78; F110 5.87 -1.99 14.86; O115 8.88 -2.21 14.88; O116 2.74 2.19 14.87; Ga125 4.06 1.04 15.36; Ga126 7.54 -1.07 15.28; F129 6.77 -1.16 17.05; F131 2.58 0.03 16.27; F132 8.83 0.00 16.24; H137 6.09 -0.41 17.21; Cl138 5.05 0.95 17.34", "the saddle": "O101 7.27 -0.04 13.73; O102 4.28 0.05 13.69; F109 5.65 2.18 14.70; F110 5.86 -1.99 14.91; O115 8.82 -2.19 14.87; O116 2.77 2.17 14.86; Ga125 4.11 1.00 15.29; Ga126 7.48 -1.02 15.31; F129 7.17 -1.85 17.19; F131 2.64 0.05 16.29; F132 8.78 0.01 16.28; H137 6.32 -1.53 17.47; Cl138 5.56 0.41 16.85", "the path's end": "O101 7.26 -0.04 13.75; O102 4.29 0.03 13.67; F109 5.65 2.19 14.71; F110 5.87 -2.10 14.83; O115 8.78 -2.17 14.85; O116 2.80 2.16 14.86; Ga125 4.15 0.98 15.27; Ga126 7.40 -1.00 15.40; F129 7.29 -2.03 17.10; F131 2.68 0.05 16.28; F132 8.82 -0.01 16.29; H137 7.54 -3.02 16.92; Cl138 5.66 0.22 16.72"}, "notes_on_the_results": {"doubts": ["At the path's start H137–Cl138 parted already. No saddle was located for that, and one may lie higher."]}, "run_times": ["search for a molecule's low forms with the learned potential OrbMol-v2, 2 runs (2 atoms): 9 to 16 s each on 8 vCPUs (AMD EPYC).", "search for the step's paths with the learned potential PET-MAD and D3(BJ) (138 atoms): 3,961 s on 16 vCPUs (AMD EPYC).", "r²SCAN+rVV10 relaxation, with the learned potential PET-MAD choosing the steps, 9 runs (136 to 138 atoms): 42 to 98 s each on 16 vCPUs (AMD EPYC).", "r²SCAN+rVV10 single point, with a search for lower electronic states, 12 runs (136 to 138 atoms): 65 to 118 s each on 16 vCPUs (AMD EPYC).", "r²SCAN+rVV10 relaxation of a molecule in the DFT code, with the learned potential PET-MAD choosing the steps, 3 runs (2 atoms): 9 to 33 s each on 8 vCPUs (AMD EPYC).", "r²SCAN+rVV10 single point of a molecule in the DFT code, with a search for lower electronic states, 5 runs (2 atoms): 14 to 37 s each on 8 vCPUs (AMD EPYC).", "r²SCAN+rVV10 search for saddles and their ends in the DFT code, with the learned potential PET-MAD choosing the steps (138 atoms): 564 s on 16 vCPUs (AMD EPYC).", "rev-vdW-DF2 single point of a molecule in the DFT code, with a search for lower electronic states, 4 runs (2 atoms): 14 to 21 s each on 8 vCPUs (AMD EPYC).", "RPBE single point of a molecule in the DFT code, with a search for lower electronic states, 4 runs (2 atoms): 8 to 9 s each on 8 vCPUs (AMD EPYC).", "HSE06-D3(BJ) single point of a molecule in the DFT code, with a search for lower electronic states, 4 runs (2 atoms): 13 to 19 s each on 8 vCPUs (AMD EPYC).", "ωB97M-V single point of a molecule in the DFT code, with a search for lower electronic states, 4 runs (2 atoms): 36 to 66 s each on 8 vCPUs (AMD EPYC).", "rev-vdW-DF2 single point, with a search for lower electronic states, 4 runs (136 to 138 atoms): 44 to 139 s each on 16 vCPUs (AMD EPYC, Intel Xeon).", "RPBE single point, with a search for lower electronic states, 4 runs (136 to 138 atoms): 32 to 51 s each on 16 vCPUs (AMD EPYC).", "HSE06-D3(BJ) single point, with a search for lower electronic states, 2 runs (136 atoms): 15 to 16 s each on one H100.", "ωB97M-V single point, with a search for lower electronic states, 2 runs (136 atoms): 33 to 41 s each on one H100.", "rev-vdW-DF2 single points on 4 structures in the DFT code, with a search for lower electronic states (138 atoms): 349 s on 16 vCPUs (AMD EPYC).", "RPBE single points on 4 structures in the DFT code, with a search for lower electronic states (138 atoms): 163 s on 16 vCPUs (AMD EPYC).", "HSE06-D3(BJ) single points on 4 structures in the DFT code, with a search for lower electronic states (138 atoms): 63 s on one H100.", "ωB97M-V single points on 4 structures in the DFT code, with a search for lower electronic states (138 atoms): 122 s on one H200.", "r²SCAN+rVV10 force constants by finite differences in the DFT code, 6 runs (136 to 138 atoms): 655 to 2,428 s each on 16 vCPUs (AMD EPYC, Intel Xeon).", "r²SCAN+rVV10 force constants by finite differences in the DFT code, 2 runs (2 atoms): 25 to 41 s each on 8 vCPUs (AMD EPYC).", "HSE06-D3(BJ) single point, with a search for lower electronic states (138 atoms): 436 s on 16 vCPUs (AMD EPYC).", "ωB97M-V single point, with a search for lower electronic states (138 atoms): 852 s on 16 vCPUs (AMD EPYC).", "HSE06-D3(BJ) single point, with a search for lower electronic states (136 atoms): 14 s on one H200.", "ωB97M-V single point, with a search for lower electronic states (136 atoms): 46 s on one H200.", "search for low forms with the learned potential PET-MAD and D3(BJ) (136 atoms): 863 s on 16 vCPUs (Intel Xeon).", "r²SCAN+rVV10 relaxation of a molecule in the DFT code, with the learned potential OrbMol-v2 choosing the steps, 2 runs (2 atoms): 12 to 13 s each on 16 vCPUs (AMD EPYC)."]}